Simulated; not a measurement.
{"formula": "Li4Fe3Cr3Nb2O16", "space_group": "Cm", "property": "Bader charges", "method": {"name": "r²SCAN+U (U = 2.5 eV on Fe and 1 eV on Cr), with Bader's analysis of the density", "program": "our DFT code", "known_error": "In our tests on over 100 crystals, our DFT code's and VASP's mean charges of an element differed by 0.01 e in the median, and by about 0.3 e at most, in perchlorates, where our DFT code's match a calculation with all the electrons."}, "notes": ["Sites are numbered by element in the order of the structure's list, and are given only where an element's atoms differ by 0.05 e or more.", "A Bader charge is not an oxidation state: in a salt it's usually smaller, and in an alloy it also counts how the atoms share the space.", "Our own script averages the atoms' charges, and gives any maximum of the density on a bond between two like atoms of a non-metal or metalloid to those atoms.", "The remaining notes are on the crystal's structure and ground state.", "In our tests on oxides, the gap in r²SCAN with a U missed measured ones by 0.5 eV on average, and was about as often too wide as too narrow.", "r²SCAN+U can choose the wrong magnetic order, or give one to a crystal that really has none."], "caution": "The crystal's structure or ground state is in some doubt; see the notes after the results.", "values": {"mean_charges_e": {"Li": 0.9, "Fe": 1.9, "Cr": 1.86, "Nb": 2.88, "O": -1.29}, "charges_of_unlike_sites_e": {"O1": -1.29, "O2": -1.29, "O3": -1.3, "O4": -1.27, "O5": -1.29, "O6": -1.29, "O7": -1.31, "O8": -1.32, "O9": -1.29, "O10": -1.28, "O11": -1.28, "O12": -1.28}, "mean_basin_volumes_Å3": {"Li": 3.0, "Fe": 7.6, "Cr": 7.7, "Nb": 9.2, "O": 13.3}}, "structure": {"cell": {"a": 10.197, "b": 5.904, "c": 9.576, "beta": 90.71}, "sites": [["Li", "2a", 0, 0, 0], ["Li", "2a", 0.0006, 0, 0.4996], ["Li", "2a", 0.3316, 0, 0.4103], ["Li", "2a", 0.6645, 0, 0.9131], ["Fe", "2a", 0.8276, 0, 0.229], ["Fe", "4b", 0.4126, 0.2439, 0.7264], ["Cr", "2a", 0.1711, 0, 0.7235], ["Cr", "4b", 0.0861, 0.2549, 0.2234], ["Nb", "2a", 0.3327, 0, 0.0038], ["Nb", "2a", 0.6636, 0, 0.5018], ["O", "2a", 0.1666, 0, 0.1049], ["O", "2a", 0.3328, 0, 0.6146], ["O", "2a", 0.4802, 0, 0.8549], ["O", "2a", 0.5197, 0, 0.3463], ["O", "2a", 0.6663, 0, 0.1166], ["O", "2a", 0.8317, 0, 0.5972], ["O", "2a", 1.0011, 0, 0.314], ["O", "2a", 1.0018, 0, 0.8138], ["O", "4b", 0.0853, 0.249, 0.6016], ["O", "4b", 0.2378, 0.2755, 0.3524], ["O", "4b", 0.2558, 0.2195, 0.8517], ["O", "4b", 0.4181, 0.2472, 0.1]], "relaxed_in": "r²SCAN+U (U = 2.5 eV on Fe and 1 eV on Cr)", "starting_structure": "a calculated one from the Materials Project"}, "ground_state": {"method": "r²SCAN+U", "program": "our DFT code", "energy_above_hull_meV_per_atom": 28, "magnetic_order": "ferrimagnetic", "kind_of_order_is_decided_in_this_method": false}, "notes_on_the_results": {"notes": ["The remaining notes are on the crystal's structure and ground state.", "The magnetic order is undecided, since the lowest states are too close to rank with confidence.", "The gap depends on the order: in r²SCAN+U and on the same k-points, another state, with opposed spins and no net moment, has a gap that is 0.39 eV wider."]}, "run_times": {"this_property": ["Our DFT code, r²SCAN+U single point with Bader charges (28 atoms, 128 k-points, spin-polarised): 2.6 min on 16 vCPUs (Intel Xeon)."]}}